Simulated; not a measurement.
{"formula": "Fe3Ga", "space_group": "Pm-3m", "property": "surface energy and work function", "of": {"face": "(1 1 1)", "termination": "Fe3Ga, with Fe3Ga at 2.10 Å beneath it as cut"}, "method": {"name": "r²SCAN on a slab", "program": "dft", "known_error": "In our r²SCAN tests on four faces of Fe and Ni, work functions were 0.25 to 1.0 eV too low, and Fe's mean surface energy matched measurement; other magnets' are untested."}, "notes": ["The slab was started in the crystal's magnetic order, and no other was tried at the face.", "The surface stress is rough: in our test on one face of a metal, it went from 0.8 to 1.9 N/m with the mesh and the thickness.", "The moments are sizes, for each element's outermost atoms, however deep those lie. Each is within a sphere whose radius is about 0.4 of its atom's shortest bond, so a change in that bond at the face changes the value by that alone.", "The cut breaks 26.1 Fe–Fe (2.57 Å) and 26.1 Fe–Ga (2.57 Å) bonds per nm², for the two new faces together.", "The slab is bare and stoichiometric. A learned potential (PET-OMat) chose its cut and starting positions, from which r²SCAN relaxed it. A reconstruction may have been missed, and no other thickness was tried.", "The remaining notes are on the crystal's structure and ground state.", "r²SCAN can give a metal moments that are too large, or that the real one lacks, and can choose the wrong order."], "caution": "The crystal's structure or ground state is in some doubt; see the notes after the results.", "values": {"surface_energy_J_per_m2": 1.99, "work_function_eV": 4.74, "tensile_surface_stress_averaged_over_directions_N_per_m": 2.3, "outer_atoms_move_out_from_slab_middle_A": {"Fe": -0.06, "Ga": 0.28}, "moment_within_spheres_of_topmost_atoms_μB": {"Fe": 2.84}, "their_moment_within_spheres_in_the_crystal_μB": {"Fe": 2.6}}, "structure": {"cell": {"a": 3.642}, "sites": [["Fe", "3c", 0, 0.5, 0.5], ["Ga", "1a", 0, 0, 0]], "relaxed_in": "r²SCAN", "starting_structure": "a measured one from the Crystallography Open Database", "slab": {"atoms": 20, "thickness_A": 10.5, "surface_cell": {"a": 5.15, "b": 5.15, "gamma": 60.0}}}, "ground_state": {"method": "r²SCAN", "program": "dft", "energy_above_hull_meV_per_atom": 0, "magnetic_order": "ferromagnetic"}, "notes_on_the_results": {"notes": ["The remaining notes are on the crystal's structure and ground state.", "Only estimates put some other structures of this formula higher, so one may still be lower. They rest partly on a stored DFT result in the DFT code's r²SCAN, and partly on a structure that a learned potential relaxed, and DFT didn't."]}, "run_times": {"this_property": ["The learned potential PET-OMat, first guess at the structure, which DFT may not use (4 atoms): 10 s on 4 vCPUs (AMD EPYC).", "The learned potential PET-OMat, screening and relaxations of candidate slabs, 3 runs (at most 96 atoms): from 17 s (1 face) to 89 s (8 faces) on 16 vCPUs (Intel Xeon), summing to 2.3 min.", "r²SCAN relaxation in a fixed cell, 4 runs (spin-polarised, cell with vacuum): from 91 s (20 atoms, 49 k-points, 3 steps) to 11 min (32 atoms, 35 k-points, 5 steps) on 16 vCPUs (AMD EPYC), summing to 21 min.", "r²SCAN single point, 5 runs (spin-polarised): from 28 s (12 atoms, 225 k-points, cell with vacuum) to 5.4 min (32 atoms, 88 k-points, cell with vacuum) on 16 vCPUs, summing to 11 min.", "r²SCAN single point, 3 runs (4 atoms, spin-polarised): from 47 s (4,050 k-points) to 2.4 min (4,290 k-points) on 4 vCPUs (AMD EPYC), summing to 5.3 min.", "Together these used 9.6 vCPU-hours.", "These runs were for 4 cuts of its faces together."]}}